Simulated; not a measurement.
{"formula": "RbK2VF6", "space_group": "P2_1/c", "property": "effective masses", "method": {"name": "r²SCAN+U without spin–orbit coupling or phonons, as the bare bands' conductivity masses, averaged over each edge's carriers at 300 K", "program": "The DFT code and BoltzTraP2 26.3.1"}, "notes": ["A carrier's mass is the harmonic mean over directions.", "The distance to the next band is the least at one k-point, among the states within 0.1 eV of the edge.", "A density-of-states mass is that of one band with both spins which would hold as many carriers.", "The moments are held in their order, which a real crystal may have lost at 300 K. Another order, even of nearly the same energy, can halve or double a heavy mass.", "Values are capped at 50 mₑ. A heavier mass is only rough, and the interpolation's noise can make it far too light.", "These masses can depend strongly on the U, and with the same U two codes differed by a quarter in one of our tests. Real carriers in such a crystal may hop as small polarons, which are left out.", "Coordinates of k are in the reciprocal axes of the conventional cell.", "The remaining notes are on the crystal's structure and ground state.", "In our tests on five chlorides and bromides, the gap in r²SCAN with a U was up to 1.5 eV too narrow. We have tested no fluoride, whose gap may be several eV too narrow.", "r²SCAN+U can choose the wrong magnetic order, or give one to a crystal that really has none."], "caution": "Some of these results are doubtful; see the notes after them.", "values": {"electron_mass_mₑ": "over 50", "electron_masses_by_direction_mₑ": {"along b": "over 50", "at 2° from a": "over 50", "at 2° from the normal to the ab plane": "over 50"}, "electron_density_of_states_mass_mₑ": 27, "effective_density_of_conduction_states_at_300_K_per_cm3": 3.5e+21, "conduction_bottom_at": "Γ", "distance_to_the_next_conduction_band_of_its_spin_eV": 0.0, "distance_to_the_conduction_bottom_of_the_other_spin_eV": 1.24, "hole_mass_mₑ": "over 50", "hole_masses_by_direction_mₑ": {"at 9° from the normal to the bc plane": "over 50", "along b": "over 50", "at 9° from c": "over 50"}, "hole_density_of_states_mass_mₑ": 27, "effective_density_of_valence_states_at_300_K_per_cm3": 3.6e+21, "valence_top_at": "zone-boundary point k = (0.5, 0, 0)", "distance_to_the_next_valence_band_of_its_spin_eV": 0.0, "distance_to_the_valence_top_of_the_other_spin_eV": "over 3"}, "structure": {"cell": {"a": 6.131, "b": 6.494, "c": 10.584, "beta": 124.48}, "sites": [["Rb", "2a", 0, 0, 0], ["K", "4e", 0.2239, 0.0553, 0.7432], ["V", "2d", 0.5, 0, 0.5], ["F", "4e", 0.198, 0.1624, 0.4569], ["F", "4e", 0.2724, 0.7446, 0.9207], ["F", "4e", 0.4113, 0.0657, 0.2961]], "relaxed_in": "r²SCAN+U (U = 1 eV on V)", "starting_structure": "a calculated one from the Alexandria database"}, "ground_state": {"method": "r²SCAN+U", "program": "dft", "energy_above_hull_meV_per_atom": 23, "magnetic_order": "ferromagnetic", "kind_of_order_is_decided_in_this_method": false}, "notes_on_the_results": {"notes": ["Electrons, whose edge lies at Γ: 280 mₑ along b, 430 at 2° from a and 760 at 2° from the normal to the ab plane, with a harmonic mean of 420. Their density-of-states mass, that of one band with both spins which would hold as many carriers as all their valleys do, is 26.7 mₑ. At the edge's own wavevector, the next band of its spin lies 0.02 eV higher. Among the states within 0.1 eV of the edge, that vertical distance falls to zero. The other spin's edge lies about 1.24 eV higher.", "Holes, whose edge lies at the zone-boundary point k = (0.5, 0, 0): 160 mₑ at 9° from the normal to the bc plane, 190 along b and 230 at 9° from c, with a harmonic mean of 190. Their density-of-states mass, that of one band with both spins which would hold as many carriers as all their valleys do, is 27.4 mₑ. At the edge's own wavevector, the next band of its spin lies 0.01 eV lower. Among the states within 0.1 eV of the edge, that vertical distance falls to zero. The other spin's edge lies about 3.46 eV lower.", "HSE06 puts the conduction bottom at zone-boundary point k = (0.5, 0.5, −0.5), so the electrons' masses may differ from these.", "HSE06 puts the valence top at zone-boundary point k = (0.5, 0.5, −0.5), so the holes' masses may differ from these.", "The gap of these bands, 1.92 eV, is well under HSE06's, 3.75, but HSE06 can overstate the gaps of such compounds, so either may be the nearer.", "A check of the slopes at some points suggests that the interpolation makes the holes about 8% too heavy.", "The remaining notes are on the crystal's structure and ground state.", "The magnetic order is undecided, since the lowest states are too close to rank with confidence."], "on_the_method": {"known_error": "We have no test on magnets or on bands as narrow as its electrons' and holes', whose masses depend strongly on the functional and the U, and whose real carriers often hop as small polarons."}}, "run_times": {"this_property": ["r²SCAN+U single point with band energies, 4 runs (20 atoms, 120 k-points, spin-polarised): from 27 s (bands at 53 k-points) to 89 s (bands at 320 k-points) on 16 vCPUs (Intel Xeon), summing to 3.4 min.", "BoltzTraP2, band interpolation and Boltzmann transport (20 atoms, 6 bands, 53 irreducible k-points): 2 s on 4 vCPUs (AMD EPYC).", "Together these used 54 vCPU-minutes."]}}